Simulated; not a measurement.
{"formula": "NpFeC2", "space_group": "Amm2", "property": "orbital make-up of the electronic states", "method": {"name": "r²SCAN, with Löwdin's projections of the states", "program": "our DFT code", "known_error": "In our tests on 61 crystals, our DFT code and VASP agreed within 0.05 eV on a centre and 1 point on a share nine times in ten, but another choice of orbitals often changes a share by 10 to 60% of itself, and typically moves a centre by 0.1 eV, or by 0.3 for an early metal's d and 0.7 for a metal's p."}, "notes": ["Our DFT code projects the states on free atoms' orbitals, made orthogonal by Löwdin's method, and our own script averages over energy, so counts and shares are approximate.", "A shell's centre is the mean energy of the middle 80% of its filled states, over all its element's atoms, and its marks are the means around their 10% and 90% points. Its count includes its share of the bonds, so a formally empty shell has one too.", "Energies are from the Fermi level, and states are counted down to −12 eV, or −17 for Np 6d and C 2p. A shell may have gaps between its marks, so its centre is a mean and needn't be a level. Weight in a distant band can pull a mark far out, and the centre too.", "In reality the 5f states of Np are much changed by spin–orbit coupling and by correlation, which are left out, so their figures are only a rough guide.", "Densities of states are of both spins, and are converged to about 5%, except beside narrow peaks and in dips. Those at the Fermi level are averaged over about 0.1 eV, so beside a steep edge they take in its tail.", "The rest of the states lies in shells that aren't named, such as most elements' outer s, or in no orbital, as between the atoms. Most metals' empty p shells aren't projected on, so their neighbours' counts and shares take in part of that weight.", "The d shell of Np is wide enough to take in part of the neighbours' states, so its weight in the filled states and at the Fermi level can be too high.", "The remaining notes are on the crystal's structure and ground state.", "r²SCAN puts the magnetic metals Cr, Fe and Co too low in energy beside many of their compounds, so one that has been made can seem unstable, most of all where that element is among its competing phases.", "A partly filled 5f shell has several states in r²SCAN, and a calculation can end in one that is up to 0.1 eV per atom above the lowest, with another gap and another ranking of the magnetic orders. In our tests, r²SCAN's volumes for metals with moments on uranium, plutonium or americium ran from 6% too small to 15% too large.", "The ground state's moments on neptunium are the spins alone, without the orbital moments that spin–orbit coupling brings. The real moments on neptunium, and their order, may be quite different, and in many such metals they vanish.", "DFT can miss strong correlation in the 5f bands of neptunium, so the real states at the Fermi level may be quite different.", "r²SCAN can give a metal moments that are too large, or that the real one lacks, and can choose the wrong order."], "caution": "The crystal's structure or ground state is in some doubt; see the notes after the results.", "structure": {"cell": {"a": 3.702, "b": 4.571, "c": 5.951}, "sites": [["Np", "2a", 0, 0, 0], ["Fe", "2b", 0.5, 0, 0.4036], ["C", "4e", 0.5, 0.1557, 0.7125]], "relaxed_in": "r²SCAN", "starting_structure": "a calculated one, made by putting other elements into a structure from the Materials Project or the Crystallography Open Database and relaxing it with the learned potential PET-OMat"}, "values": {"filled_shells": {"Np 6d": {"electrons_per_atom": 2.3, "centre_eV": -3.97, "lower_mark_eV": -10.7, "upper_mark_eV": -0.9}, "Np 5f": {"electrons_per_atom": 4.0, "centre_eV": -1.05, "lower_mark_eV": -2.5, "upper_mark_eV": -0.5}, "Fe 3d": {"electrons_per_atom": 6.6, "centre_eV": -2.57, "lower_mark_eV": -5.6, "upper_mark_eV": -0.7}, "C 2p": {"electrons_per_atom": 3.1, "centre_eV": -5.01, "lower_mark_eV": -9.7, "upper_mark_eV": -1.7}}, "states_at_the_fermi_level_per_eV_per_atom": 0.61, "mean_states_per_eV_per_atom_in_ranges_from_the_fermi_level": {"−1.5 to 0 eV": 1.05, "−0.3 to 0 eV": 0.5, "0 to 0.3 eV": 0.59, "0 to 1.5 eV": 0.98}, "shares_at_the_fermi_level_percent": {"Fe 3d": 41, "Np 5f": 29, "Np 6d": 14, "C 2p": 11, "the rest": 4}, "states_at_the_fermi_level_per_eV_per_atom_of_its_element": {"Np 6d": 0.33, "Np 5f": 0.72, "Fe 3d": 1.01, "C 2p": 0.14}}, "ground_state": {"method": "r²SCAN", "program": "our DFT code", "energy_above_hull_meV_per_atom": 38, "magnetic_order": "antiferromagnetic", "kind_of_order_is_decided_in_this_method": false}, "notes_on_the_results": {"notes": ["Within 1.5 eV of the Fermi level the density of states, per eV and atom and averaged over about 0.1 eV, is highest (2.28) at +1.15 eV. It stays above half of that from +0.93 to +1.38 eV. Within 1.5 eV of the Fermi level it is lowest (0.36) at +0.35 eV.", "The remaining notes are on the crystal's structure and ground state.", "The magnetic order is undecided, since the lowest states are too close to rank with confidence.", "In its magnetic order, a distortion strains the crystal by up to 0.7% and shifts atoms by up to 0.03 Å, which is averaged out in the structure that is given."]}, "run_times": {"this_property": ["Our DFT code, r²SCAN single point with density of states (8 atoms, 500 k-points, 2,916-point k-mesh for the density of states, spin-polarised): 1.8 min on 16 vCPUs (Intel Xeon)."]}}